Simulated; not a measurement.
{"formula": "Cu2MgSiSe4", "space_group": "Pmn2_1", "property": "surface energy and band edges", "of": {"face": "(1 2 0)", "termination": "CuSe, with MgSe at 0.33 Å and Se at 1.42 Å beneath it as cut"}, "method": {"name": "r²SCAN on a slab, with HSE06 for the band edges that are marked so", "program": "dft", "known_error": "In our tests on ten faces, ionisation energies were on average 0.4 eV off in HSE06 and 0.8 in r²SCAN, and up to 1.1 and 1.7 too low (MgO), and seven faces' affinities 0.3 and 0.4 eV off on average, and up to 0.9 and 1.2; the surface energy is untested."}, "notes": ["The cut isn't flat, but goes round some atoms.", "The cut breaks 7.1 Cu–Se (2.42 to 2.44 Å) and 1.8 Mg–Se (2.61 Å) bonds per nm², for the two new faces together.", "The slab is bare and stoichiometric. A learned potential (PET-OMat) chose its cut and starting positions, from which r²SCAN relaxed it, with its middle held. A reconstruction may have been missed.", "The remaining notes are on the crystal's structure and ground state.", "r²SCAN puts Cu's and Ag's filled d levels too high, so such a compound's gap is typically 0.6 to 1.1 eV too narrow, and can close."], "caution": "Some of these results are doubtful; see the notes after them.", "values": {"surface_energy_J_per_m2": 0.27, "ionisation_energy_eV": 4.96, "electron_affinity_eV": 3.62, "ionisation_energy_hse06_eV": 5.57, "electron_affinity_hse06_eV": 3.47, "gap_at_face_eV": 1.34, "tensile_surface_stress_averaged_over_directions_N_per_m": 0.1, "outer_atoms_move_out_from_slab_middle_A": {"Cu": -0.6, "Se": -0.01}}, "structure": {"cell": {"a": 7.955, "b": 6.782, "c": 6.514}, "sites": [["Cu", "4b", 0.2475, 0.1769, 0], ["Mg", "2a", 0, 0.3461, 0.4891], ["Si", "2a", 0, 0.6764, 0.9915], ["Se", "2a", 0, 0.3532, 0.887], ["Se", "2a", 0, 0.6966, 0.3441], ["Se", "4b", 0.2315, 0.8408, 0.8679]], "relaxed_in": "r²SCAN", "starting_structure": "a measured one from the Crystallography Open Database", "slab": {"atoms": 96, "thickness_A": 18.7, "surface_cell": {"a": 6.51, "b": 17.3, "gamma": 90.0}}}, "ground_state": {"method": "r²SCAN", "program": "dft", "energy_above_hull_meV_per_atom": 14, "magnetic_order": "none"}, "notes_on_the_results": {"notes": ["Relaxing moves Mg atoms by up to 1.2 Å, so the values are of a face that has rearranged, and may no longer end as it was cut."]}, "run_times": {"this_property": ["The learned potential PET-OMat, first guess at the structure, which DFT may not use (16 atoms): 10 s on 4 vCPUs (AMD EPYC).", "The learned potential PET-OMat, screening and relaxations of candidate slabs, 3 runs (at most 128 atoms): from 1.9 min (1 face) to 8.0 min (15 faces) on 16 vCPUs (AMD EPYC), summing to 12 min.", "r²SCAN relaxation in a fixed cell, 6 runs (cell with vacuum): from 94 s (32 atoms, 6 k-points, 5 steps) to 17 min (96 atoms, 3 k-points, 5 steps) on 16 vCPUs (AMD EPYC), summing to 33 min.", "r²SCAN single point, 7 runs: from 32 s (16 atoms, 64 k-points) to 3.0 min (32 atoms, 8 k-points, cell with vacuum) on 4 vCPUs, summing to 9.4 min.", "r²SCAN single point, 5 runs (cell with vacuum): from 50 s (64 atoms, 2 k-points) to 11 min (96 atoms, 8 k-points) on 16 vCPUs (AMD EPYC), summing to 17 min.", "r²SCAN single point with band energies, 3 runs (cell with vacuum): from 3.1 min (48 atoms, 12 k-points, bands at 16 k-points) to 27 min (96 atoms, 8 k-points, bands at 14 k-points) on 16 vCPUs (AMD EPYC), summing to 34 min.", "r²SCAN single point with band energies, 2 runs (16 atoms, bands at 1 k-point): 24 s (24 k-points) and 41 s (54 k-points) on 4 vCPUs (Intel Xeon).", "HSE06 single point with band energies (16 atoms, 54 k-points, bands at 1 k-point): 8.7 min on 16 vCPUs (AMD EPYC).", "HSE06 single point, 2 runs (32 atoms, 4 k-points, cell with vacuum): 6.0 to 16 min each on 16 vCPUs (AMD EPYC).", "HSE06 single point (64 atoms, 2 k-points, cell with vacuum): 63 min on 32 vCPUs (AMD EPYC).", "Together these used 68 vCPU-hours.", "These runs were for 3 cuts of its faces together."]}}